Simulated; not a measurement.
{"formula": "TlAg2ReBr8", "space_group": "P2/m", "property": "magnetic ordering temperature, exchange couplings and magnons", "method": {"name": "r²SCAN+rVV10 fit to collinear orders' energies, with a classical Monte Carlo", "program": "The DFT code and UppASD 6.0.2", "known_error": "On insulators in our tests, it came within a quarter of the measured ordering temperature for 8 of 17, and was mostly too high."}, "notes": ["The couplings are from the energies of collinear orders, with the relaxed crystal held. 14 runs were made, in cells of up to 24 atoms. The k-meshes have 30 to 36 points.", "The Curie–Weiss temperature is much rougher than an ordering temperature, and can have the wrong sign where couplings compete.", "A coupling's neighbours are the number of such pairs that an atom of its first site has, on average.", "With the same couplings, quantum spins S would have mean-field and Curie–Weiss temperatures (S + 1)/S times as large as these classical ones.", "The values leave out spin–orbit coupling.", "The remaining notes are on the crystal's structure and ground state.", "Without a U, the gap in r²SCAN+rVV10 of a compound with moments on an open d shell can be several times too narrow.", "The magnetic orders were compared without spin–orbit coupling, which is strong on Re, and can change which is lowest.", "r²SCAN+rVV10 can choose the wrong magnetic order, or give one to a crystal that really has none."], "caution": "Some of these results are doubtful; see the notes after them.", "structure": {"cell": {"a": 6.01, "b": 8.36, "c": 6.808, "beta": 95.18}, "sites": [["Tl", "1a", 0, 0, 0], ["Ag", "2k", 0, 0.2287, 0.5], ["Re", "1b", 0, 0.5, 0], ["Br", "2m", 0.2859, 0, 0.6718], ["Br", "2n", 0.224, 0.5, 0.7065], ["Br", "4o", 0.2523, 0.2894, 0.16]], "relaxed_in": "r²SCAN+rVV10", "starting_structure": "a calculated one from the Alexandria database"}, "values": {"neel_temperature_K": 203, "mean_field_temperature_K": 308, "curie_weiss_temperature_K": 64, "model_keeps_the_order": true, "magnon_bandwidth_meV": 119, "mean_spins_with_what_they_induce_μB": {"Re": 2.2}, "chief_couplings": [{"pair": "Re–Re", "distance_Å": 6.81, "neighbours": 2, "spins": "opposed", "J_meV": -6.7}, {"pair": "Re–Re", "distance_Å": 8.36, "neighbours": 2, "spins": "parallel", "J_meV": 24.1}, {"pair": "Re–Re", "distance_Å": 8.67, "neighbours": 2, "spins": "opposed", "J_meV": -9.0}]}, "ground_state": {"method": "r²SCAN+rVV10", "program": "dft", "energy_above_hull_meV_per_atom": 38, "magnetic_order": "antiferromagnetic"}, "notes_on_the_results": {"notes": ["They are fitted to E = −Σ J e·e over pairs of unit vectors, so a positive J favours parallel spins. There are 4 couplings, out to 8.7 Å, which take in those of longer bonds. Of the couplings, 1 is too small to tell from none, and taken as none. The fit misses the energies by 3.0 meV per spin, where those energies span 81 meV per spin. So large a misfit could hide weak couplings that matter, so the results are rough.", "All of one atom's couplings add up to: Re +79.7 meV. In such a sum each counts as positive where it favours this order. In the model, parallel spins lie 32 meV per spin above this order, with the structure held.", "In the model this order is stable against every small turn, so no spiral, canting or other order lies lower.", "The order's stiffness depends on distant couplings, which stand in for all longer ones, so the Monte Carlo's figure is rough.", "The magnons are from linear spin-wave theory without anisotropy, and long waves travel at 46 km/s in the fastest direction and 12 in the slowest. But the long waves depend too much on distant couplings for that to be given as a value.", "The remaining notes are on the crystal's structure and ground state.", "The crystal's relaxation began in space group P-1 with 12 atoms in the primitive cell, and ended within 0.03 Å of the higher symmetry of space group P2/m."]}, "run_times": {"this_property": ["r²SCAN+rVV10 single point, 14 runs (24 atoms, spin-polarised): from 20 s (30 k-points) to 64 s (36 k-points) on 16 vCPUs (Intel Xeon), summing to 8.7 min.", "UppASD, classical Heisenberg Monte Carlo temperature scan with the model's ground state and spin waves (2 spins and 6 couplings per cell, supercells of some thousands of spins): 26 s on 16 vCPUs (AMD EPYC).", "Together these used 2.4 vCPU-hours."]}}